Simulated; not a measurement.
{"material": "amorphous SiO₂/largely crystalline HfO₂ with an oxide layer of 50% Lu and 50% Nd", "family": "dipole layers between amorphous silica and largely crystalline hafnia", "design": {"dopant": "Lu", "codopant": "Nd", "share": 50}, "added_cations_1e14_per_cm2": {"Lu": 3.63, "Nd": 3.63}, "method": "Learned potentials made this structure. NEP89 quenched the two films, and PET-MAD relaxed them, and then, with every mass set to 25 u, melted the middle of the stack at 5000 K, held it at 3200 K for 4.5 ps, cooled it to 1400 K in 9 ps and then to 100 K, and relaxed it. r²SCAN in our DFT code at 500 eV (PAW, Γ point, dipole correction) then relaxed it for up to 12 steps, towards 0.12 eV/Å. Atoms tagged 0 stayed where the potentials put them, and those tagged 2 moved as one body. The undoped stacks' and crystalline oxides' values were calculated beforehand in our DFT code, with the same PAW files. A threshold shift is the vacuum step of a blank, which is the same stack with a layer of HfO₂, less this stack's. The learned potential is poor for open 4f shells, so it melted La in place of Nd, and only the DFT relaxation tells the two apart. There Nd is trivalent, with its 4f electrons held in the core, so their levels are left out of the gap.", "check_against_measurements": "This method missed its check: for six elements, differences between mean shifts were 0.32 V off, where 0.25 was allowed and predicting no change gives 0.44. That supports a large change's direction, and not its size. The other quantities are unchecked. No measured shift was compared for Lu. No measured shift was compared for Nd.", "limits": "There is no silicon channel, gate metal or fixed charge, and the layer was put at the interface by hand. The potentials have no explicit long-range electrostatics. PET-MAD's energies favour large dipoles more than r²SCAN's do, so it probably exaggerates differences between layers. The slab's free faces can set its gap. The melt's height is fixed by an assumed volume for each oxide, which the added thickness mostly repeats.", "note": "This is one small glass. Its step scatters from glass to glass by 0.6 to 1.2 V, depending on the layer, so only the mean of many is a prediction. A state's shares are as our DFT code divides it among the atoms, and another division would give other shares.", "caution": "Some of these results are doubtful; see the notes after them.", "zero_of_the_shifts": "The blank only adds HfO₂ to HfO₂, which should shift nothing, yet its vacuum step lies 0.26 ± 0.05 V from that of the stack with no layer, for an unknown cause. So the zero of these shifts is unsure by about that much, and those from the blank were mostly more negative than the measured ones.", "threshold_shift_of_all_cells_V": {"mean": -0.295, "standard_error": 0.064, "cells": 128, "mean_from_the_stack_with_no_layer": -0.03}, "r2SCAN": {"vacuum_step_hafnia_less_silica_eV": -0.285, "slab_gap_eV": 4.13, "highest_filled_state_shares": {"O": 0.95, "Si": 0.0, "Hf": 0.04, "Nd": 0.0, "Lu": 0.01}, "lowest_empty_state_shares": {"O": 0.62, "Si": 0.09, "Hf": 0.06, "Nd": 0.19, "Lu": 0.03}, "threshold_shift_V": -1.395, "largest_force_left_eV_per_angstrom": 0.568, "dopants": {"Lu": {"effective_coordination_number": 5.13, "oxygen_bond_angstrom": 2.197, "share_of_its_oxygens_on_Si": 0.22, "share_of_its_oxygens_on_Hf": 0.78}, "Nd": {"effective_coordination_number": 5.0, "oxygen_bond_angstrom": 2.381, "share_of_its_oxygens_on_Si": 0.45, "share_of_its_oxygens_on_Hf": 0.6}}, "Si_O_Si_bridges": 41, "oxygens_on_one_Si": 14, "O_O_bonds": 0}, "structure_from_the_learned_potentials": {"cell_angstrom": [10.5, 10.5, 30.0], "elements": "O O Si O O Si O Si Si O O O Si O O O O O O O O O O Si O O O O O Si Si O Si Si O O O O Si O O O O Si Si O Si Si Si O O Si Si O Si O O O Si O O O Si O Si O O Si O O O Si O O Hf O O O Hf O Hf O O O O O O Hf O O Hf O O O O O Hf O Hf O Hf O Hf O Hf Hf O Hf Hf Hf O Hf O O Hf O O Hf O Hf O Hf O O O O O O O O Hf Hf O Hf O O O O Hf O Hf O O O Nd O O O O O O Lu O Nd Lu Lu Lu Nd O O Nd O O O", "tags": "10111001000001111011110001100110010111100010001010000010110100100001101012122121121112211211112112221122221222212121212211221221111211122221121211111111111111111111", "positions_angstrom": [[8.013, 0.659, 20.576], [4.267, 9.809, 9.092], [2.734, 4.37, 11.103], [1.646, 9.445, 15.48], [1.75, 4.351, 12.398], [1.011, 0.326, 7.045], [6.202, 9.382, 7.172], [6.823, 0.419, 12.136], [4.406, 6.244, 7.514], [1.91, 1.123, 5.944], [3.037, 5.492, 7.904], [6.726, 3.792, 5.484], [10.164, 8.204, 6.932], [0.949, 6.338, 10.416], [9.779, 9.179, 14.245], [3.246, 1.773, 17.818], [8.796, 4.133, 11.542], [7.624, 4.59, 7.902], [1.114, 0.202, 13.126], [5.399, 1.051, 11.554], [3.362, 5.916, 10.978], [4.079, 3.475, 11.409], [8.337, 10.475, 8.162], [10.288, 6.881, 9.474], [7.386, 8.302, 9.211], [2.036, 3.939, 9.698], [7.555, 9.654, 11.396], [5.408, 3.419, 7.766], [9.9, 5.67, 8.468], [4.627, 2.247, 12.348], [9.337, 1.976, 15.939], [10.489, 1.35, 7.75], [3.357, 1.663, 6.47], [2.253, 7.108, 11.102], [8.288, 2.269, 6.831], [2.436, 8.373, 10.139], [2.443, 0.42, 10.806], [1.748, 7.326, 12.605], [7.692, 8.15, 10.766], [9.252, 4.658, 5.98], [2.946, 2.609, 7.751], [0.332, 9.541, 6.319], [3.304, 1.585, 13.035], [2.288, 4.052, 8.08], [7.985, 3.82, 6.512], [8.599, 2.178, 9.466], [8.019, 2.94, 10.785], [4.647, 9.438, 7.551], [2.732, 9.878, 9.608], [0.233, 6.815, 6.297], [1.908, 10.267, 8.269], [6.268, 4.406, 8.755], [8.918, 1.454, 8.069], [4.84, 5.424, 6.148], [5.887, 9.906, 15.127], [10.433, 8.205, 8.546], [3.374, 9.392, 12.735], [6.633, 3.778, 10.225], [7.622, 9.087, 7.826], [9.206, 7.339, 10.701], [4.16, 0.255, 6.698], [5.475, 5.844, 8.722], [0.486, 10.161, 14.52], [4.175, 7.852, 7.304], [10.364, 5.351, 6.936], [8.543, 8.26, 6.773], [1.026, 4.237, 7.078], [2.574, 0.233, 12.432], [1.912, 6.624, 15.201], [4.233, 2.712, 5.554], [7.762, 1.737, 11.864], [5.255, 3.833, 6.169], [0.23, 0.584, 20.836], [6.658, 0.729, 24.456], [6.81, 2.323, 20.424], [6.661, 4.229, 24.465], [1.407, 0.727, 24.456], [5.515, 0.678, 20.871], [2.702, 9.47, 24.087], [2.84, 0.663, 20.396], [8.656, 4.065, 17.893], [9.428, 2.477, 22.696], [9.893, 3.464, 16.4], [0.333, 4.306, 20.876], [4.278, 6.303, 13.812], [9.1, 7.729, 24.508], [6.706, 5.976, 22.504], [6.202, 2.605, 15.471], [0.574, 1.769, 18.523], [6.703, 9.479, 22.498], [4.272, 7.793, 18.981], [5.626, 2.218, 18.836], [8.119, 2.209, 14.902], [2.98, 9.485, 18.366], [6.707, 2.485, 22.502], [2.781, 4.336, 19.829], [1.573, 5.846, 20.366], [1.455, 5.973, 22.504], [2.705, 2.473, 24.09], [6.659, 7.73, 24.457], [6.952, 9.411, 20.367], [2.797, 7.674, 20.35], [7.954, 9.476, 24.082], [4.175, 9.472, 22.696], [0.041, 0.727, 22.982], [7.955, 2.475, 24.086], [0.44, 9.499, 18.63], [7.955, 5.976, 24.089], [2.704, 5.971, 24.091], [0.04, 7.726, 22.983], [3.848, 7.723, 24.514], [1.636, 9.472, 20.343], [3.853, 4.221, 24.516], [5.983, 4.224, 20.749], [5.289, 7.723, 22.986], [8.052, 7.67, 20.623], [4.177, 5.973, 22.703], [6.798, 6.1, 20.371], [1.407, 7.723, 24.459], [0.044, 4.226, 22.986], [4.505, 3.766, 15.858], [9.437, 0.648, 19.094], [9.1, 0.723, 24.507], [9.426, 9.477, 22.69], [5.609, 6.228, 18.792], [3.848, 0.718, 24.509], [1.457, 2.483, 22.503], [4.52, 9.037, 15.111], [0.663, 6.359, 18.686], [8.776, 1.208, 17.24], [3.163, 7.968, 14.158], [5.294, 4.225, 22.99], [5.544, 9.447, 18.861], [4.34, 0.626, 19.053], [9.712, 7.534, 16.985], [4.18, 2.476, 22.702], [1.453, 9.474, 22.5], [9.103, 4.224, 24.51], [5.289, 0.723, 22.984], [5.513, 7.723, 20.847], [9.484, 7.624, 19.081], [1.41, 4.226, 24.464], [5.606, 0.814, 15.931], [9.428, 5.976, 22.7], [2.877, 4.631, 14.608], [8.279, 6.187, 13.882], [8.503, 2.833, 19.396], [8.378, 5.769, 18.949], [0.159, 1.051, 15.423], [6.998, 8.969, 15.756], [6.448, 10.461, 13.638], [1.701, 0.511, 17.272], [6.984, 3.832, 16.941], [6.289, 5.468, 12.776], [1.449, 7.585, 17.06], [1.537, 2.516, 20.284], [8.591, 7.86, 15.287], [4.482, 4.226, 18.197], [6.718, 7.144, 11.502], [5.554, 3.01, 13.471], [10.098, 5.714, 12.59], [3.291, 6.661, 17.678], [8.392, 9.365, 18.862], [0.237, 7.806, 20.802]]}, "structure_after_r2SCAN": {"cell_angstrom": [10.5, 10.5, 30.0], "elements": "O O Si O O Si O Si Si O O O Si O O O O O O O O O O Si O O O O O Si Si O Si Si O O O O Si O O O O Si Si O Si Si Si O O Si Si O Si O O O Si O O O Si O Si O O Si O O O Si O O Hf O O O Hf O Hf O O O O O O Hf O O Hf O O O O O Hf O Hf O Hf O Hf O Hf Hf O Hf Hf Hf O Hf O O Hf O O Hf O Hf O Hf O O O O O O O O Hf Hf O Hf O O O O Hf O Hf O O O Nd O O O O O O Lu O Nd Lu Lu Lu Nd O O Nd O O O", "tags": "10111001000001111011110001100110010111100010001010000010110100100001101012122121121112211211112112221122221222212121212211221221111211122221121211111111111111111111", "positions_angstrom": [[8.151, -0.263, 20.369], [4.267, 9.809, 9.092], [2.738, 4.236, 11.042], [1.932, 8.841, 15.205], [1.815, 4.253, 12.37], [1.011, 0.326, 7.045], [6.202, 9.382, 7.172], [6.89, 0.392, 12.046], [4.406, 6.244, 7.514], [1.91, 1.123, 5.944], [3.037, 5.492, 7.904], [6.726, 3.792, 5.484], [10.164, 8.204, 6.932], [0.957, 6.285, 10.377], [10.147, 8.253, 13.948], [3.316, 1.009, 17.806], [8.839, 4.168, 11.525], [7.624, 4.59, 7.902], [1.221, -0.191, 13.077], [5.484, 0.952, 11.363], [3.401, 5.748, 10.811], [4.018, 3.244, 11.24], [8.337, 10.475, 8.162], [10.288, 6.881, 9.474], [7.386, 8.302, 9.211], [1.956, 3.876, 9.663], [7.685, 9.636, 11.388], [5.408, 3.419, 7.766], [9.9, 5.67, 8.468], [4.654, 2.082, 12.189], [9.4, 1.202, 15.767], [10.489, 1.35, 7.75], [3.357, 1.663, 6.47], [2.353, 6.979, 10.941], [8.288, 2.269, 6.831], [2.498, 8.232, 9.964], [2.438, 0.247, 10.817], [1.938, 7.21, 12.462], [7.728, 8.117, 10.768], [9.252, 4.658, 5.98], [2.946, 2.609, 7.751], [0.332, 9.541, 6.319], [3.404, 1.359, 12.97], [2.288, 4.052, 8.08], [7.985, 3.82, 6.512], [8.599, 2.178, 9.466], [8.079, 2.964, 10.783], [4.647, 9.438, 7.551], [2.733, 9.791, 9.57], [0.233, 6.815, 6.297], [1.908, 10.267, 8.269], [6.268, 4.406, 8.755], [8.918, 1.454, 8.069], [4.84, 5.424, 6.148], [6.064, 9.601, 14.95], [10.433, 8.205, 8.546], [3.58, 9.175, 12.655], [6.661, 3.807, 10.238], [7.622, 9.087, 7.826], [9.236, 7.314, 10.702], [4.16, 0.255, 6.698], [5.475, 5.844, 8.722], [0.661, 9.435, 14.325], [4.175, 7.852, 7.304], [10.364, 5.351, 6.936], [8.543, 8.26, 6.773], [1.026, 4.237, 7.078], [2.693, -0.03, 12.411], [2.111, 6.166, 14.922], [4.233, 2.712, 5.554], [7.793, 1.75, 11.839], [5.255, 3.833, 6.169], [0.393, -0.332, 20.59], [6.814, -0.209, 24.201], [6.951, 1.413, 20.204], [6.818, 3.29, 24.211], [1.563, -0.211, 24.202], [5.653, -0.274, 20.6], [2.859, 8.531, 23.833], [3.021, -0.342, 20.11], [8.851, 3.072, 17.742], [9.584, 1.539, 22.442], [10.063, 2.655, 16.176], [0.521, 3.372, 20.6], [4.556, 5.933, 13.626], [9.256, 6.791, 24.254], [6.862, 5.037, 22.25], [6.325, 2.062, 15.228], [0.665, 0.975, 18.314], [6.859, 8.54, 22.244], [4.464, 6.871, 18.688], [5.804, 1.302, 18.6], [8.236, 1.488, 14.698], [3.218, 8.552, 17.932], [6.864, 1.547, 22.248], [2.99, 3.472, 19.623], [1.731, 4.928, 20.122], [1.611, 5.035, 22.25], [2.861, 1.534, 23.835], [6.815, 6.792, 24.203], [7.12, 8.487, 20.118], [2.95, 6.782, 20.018], [8.111, 8.537, 23.828], [4.331, 8.533, 22.442], [0.197, -0.212, 22.728], [8.112, 1.537, 23.832], [0.682, 8.693, 18.38], [8.111, 5.038, 23.835], [2.86, 5.032, 23.837], [0.196, 6.788, 22.729], [4.004, 6.785, 24.26], [1.788, 8.55, 20.132], [4.009, 3.283, 24.262], [6.089, 3.312, 20.479], [5.445, 6.785, 22.732], [8.199, 6.753, 20.361], [4.334, 5.035, 22.449], [6.966, 5.175, 20.112], [1.563, 6.784, 24.205], [0.2, 3.288, 22.732], [4.617, 3.083, 15.779], [9.579, -0.203, 18.926], [9.256, -0.215, 24.253], [9.583, 8.539, 22.436], [5.813, 5.324, 18.511], [4.004, -0.22, 24.255], [1.614, 1.544, 22.248], [4.832, 8.571, 14.905], [0.848, 5.47, 18.423], [8.775, 0.67, 17.17], [3.376, 7.612, 13.992], [5.45, 3.287, 22.736], [5.754, 8.513, 18.572], [4.559, -0.294, 18.779], [9.945, 6.796, 16.781], [4.336, 1.537, 22.448], [1.61, 8.536, 22.246], [9.259, 3.286, 24.255], [5.445, -0.215, 22.73], [5.662, 6.792, 20.577], [9.647, 6.684, 18.848], [1.567, 3.287, 24.21], [5.667, 0.355, 15.923], [9.584, 5.038, 22.446], [3.265, 4.287, 14.454], [8.402, 5.822, 13.824], [8.671, 1.993, 19.37], [8.58, 4.841, 18.727], [0.092, 0.083, 15.383], [7.342, 8.817, 15.406], [6.383, 10.489, 13.538], [1.857, -0.294, 17.112], [7.141, 3.062, 16.782], [6.595, 5.247, 12.603], [1.694, 6.839, 16.93], [1.802, 1.61, 20.002], [8.713, 7.376, 15.232], [4.679, 3.31, 18.059], [6.742, 7.147, 11.521], [5.573, 2.889, 13.287], [10.367, 5.74, 12.619], [3.489, 5.721, 17.362], [8.607, 8.485, 18.629], [0.392, 6.873, 20.549]]}, "notes_on_the_results": {"known_limit": "Where our DFT code holds a lanthanide's 4f shell in the core, it uses pslibrary's PAW files with an added f projector. That projector was set by agreement with VASP, so a repeat in VASP isn't wholly independent. "}, "run_times": ["melt and quench of 2 cells with the learned potential PET-MAD, 64 runs (164 atoms): 2,451 to 6,297 s each on 4 vCPUs (AMD EPYC, Intel Xeon).", "r²SCAN relaxation in our DFT code, 128 runs (164 atoms): 128 to 1,250 s each on 16 vCPUs (AMD EPYC, Intel Xeon).", "HSE06 single point in our DFT code, 4 runs (164 atoms): 422 to 1,020 s each on 16 vCPUs (AMD EPYC, Intel Xeon)."]}